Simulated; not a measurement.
{"title": "First ligand exchange, on hydroxylated bixbyite In₂O₃(111), with 3.4 bridging OH per nm²: GaMe₃ binds at O–H and loses Me as CH₄", "sort": "first ligand exchange", "process": "Steps of this sort occur in a precursor's half-cycle of atomic layer deposition. These molecules and this surface are one of many combinations that were calculated for comparison, and need not be a working process.", "equation": "O–H* + GaMe₃ → O–GaMe₂* + CH₄", "notation": "A star marks what is bound to the surface. Me is methyl.", "surface": "hydroxylated bixbyite In₂O₃(111), with 3.4 bridging OH per nm²", "molecules": ["GaMe₃, trimethylgallium (TMGa)", "CH₄, methane"], "series": [{"series": "on several surfaces: GaMe₃ binds at X–H and loses Me as CH₄", "what_changes": "the surface", "here": "hydroxylated bixbyite In₂O₃(111), with 3.4 bridging OH per nm²"}, {"series": "on hydroxylated bixbyite In₂O₃(111), with 3.4 bridging OH per nm²: MMe₃ binds at O–H and loses Me as CH₄", "what_changes": "the central atom M", "here": "Ga"}], "method": {"slab": "The slab was cut from the bulk crystal, with 3 trilayers, of which the lowest is held. Water was split on it, at places that were sought with the learned potential PET-MAD and ranked in r²SCAN+rVV10. Its back has the same ending, which is held too. The cell has r²SCAN+rVV10's own lattice constants. For this record DFT relaxed all but the 49 held atoms of the slab's 138 (In₄₈H₁₂O₇₈), in a periodic cell of 14.32 by 14.32 Å at 120° (1.78 nm²) that is 27.5 Å high.", "dft": "Plane-wave PAW DFT in our DFT code, with a cutoff of 540 eV (around which the plane waves fade out), the Γ point alone, Gaussian smearing of 0.01 eV and a dipole correction. Each gas is one molecule in a box, at the same cutoff. Structures were converged on r²SCAN+rVV10's own forces, to 0.03 eV/Å unless a doubt says otherwise, by our optimiser, in which a learned potential only chooses the next point. Each energy is then a single point with a search for lower electronic states, magnetic ones included. The values in HSE06-D3(BJ), rev-vdW-DF2, RPBE and ωB97M-V are such single points on r²SCAN+rVV10's structures, and not those methods' own minima or saddles. RPBE has no dispersion term, so can put a state that dispersion binds, as it does a large adsorbed molecule, far too high.", "search": "Paths were searched with the potential PET-MAD (PET-MAD-S 1.6, learned from r²SCAN without spin), with D3(BJ) added. From 28 choices of reacting atoms it relaxed 206 poses with the bonds half made, tried to climb from 32 of them to saddles, and drove the bonds from 20 other starts, and found 44 paths, repeats included. The choices were of these sorts: at an OH bonded to two In, with that group's own hydrogen; at an OH bonded to three In, with that group's own hydrogen; at an OH bonded to three In, with the proton of a neighbour, an OH bonded to three In; at an OH bonded to three In, with the proton of a neighbour, an OH bonded to two In; at an OH bonded to two In, with the proton of a neighbour, an OH bonded to three In; at an O atom bonded to three In, with the proton of a neighbour, an OH bonded to two In; at an OH bonded to two In, with that group's own hydrogen, from a start that also touches an O atom bonded to four In; at an OH bonded to three In, with that group's own hydrogen, from a start that also touches an OH bonded to three In; and 2 more. A second learned potential made 175 further searches for saddles and relaxed 200 poses of the adsorbed gas. 9 of the lowest paths were then tried in DFT. The record gives one that runs downhill from the gas if there is one, and otherwise the lowest, preferring those without side reactions. Each saddle has a negative curvature in DFT, and was followed down on both sides. A lower path, or another reaction altogether, may exist. Any barrier between the gas and the path's start wasn't searched for in DFT.", "zero_point_terms": "They are harmonic, from the vibrations of 15 atoms at and around the reacting bonds, with all the others held. Each is for r²SCAN+rVV10's own states, and needn't suit a method whose value is between others. None is given for a value whose free molecule isn't wholly among those atoms.", "warnings": "The optimiser's points go through the program's interface for dynamics, which can warn of a trajectory's energy whenever the search jumps to an unrelated structure. A real change of electronic state at a given structure shows against its single point, and is then listed as a doubt."}, "known_errors": ["This sort of step missed our check against measurements. Against 4 measured apparent activation energies, of silanes with silica's OH and of water with Al–CH₃, with zero-point terms added, r²SCAN+rVV10 was off by 0.27 eV on average (31% of their mean size), and too low in 2. On the same structures the error was 0.26 eV (30%) in HSE06-D3(BJ), 0.28 eV (33%) in rev-vdW-DF2, 0.48 eV (56%) in RPBE. Of 5 differences over 0.3 eV between those cases, r²SCAN+rVV10 had the right sign in 3, and was off by 0.45 eV (55%) on average. One reference was measured in supercritical CO₂, and one is our slope through two measured rates. No barrier of a metal precursor, or on a nitride, was checked. As a rough test of energies, one molecule's ligand exchanges in r²SCAN+rVV10 released this share of a whole cycle's measured heat, which includes the film's condensation: 72% for Al₂O₃.", "In 97 random steps of this kind, searched with one potential, a second search with twice the tries found a path more than 0.1 eV lower, or one with no barrier, in 16, where barriers averaged 0.9 eV. Three slower ones hadn't ended, and neither search can find a mechanism that wasn't among its routes.", "On our structures, mostly of non-metals, VASP's single points repeated 133 of r²SCAN+rVV10's barriers to 0.008 eV on average (1% of their mean size), and 159 reaction energies to 0.012 eV (1%). A finer k-mesh moved such values by under 0.01 eV on average (under 1%), and by 0.17 eV at most.", "Energies are electronic ones, extrapolated to no smearing, with no zero-point, thermal or entropy terms and no spin–orbit coupling. They hold for this slab and coverage, and the slab's size wasn't varied for this case."], "doubts": ["Some of these results are doubtful; see the notes after them."], "reacting_bonds": {"site_and_mechanism": "at an OH bonded to three In, with that group's own hydrogen, from a start that also touches an O atom bonded to three In", "bonds_to_form": ["H134–C140", "Ga139–O128"], "bonds_to_break": ["O128–H134", "Ga139–C140"], "pairs_that_the_search_drew_together": ["Ga139–O125"]}, "outcome": "Two saddles were found on the path.", "values": [{"quantity": "barrier", "definition": "The energy of saddle 1 less that of the adsorbed complex. It's the path's largest rise from a minimum to a later saddle. The path itself starts 0.05 eV above the latter, and no barrier between those two was calculated.", "eV": {"r²SCAN+rVV10": 0.94, "HSE06-D3(BJ)": 1.05, "rev-vdW-DF2": 0.75, "RPBE": 0.64, "ωB97M-V": 1.18}, "agreement": "The slab's 4 methods with dispersion span 0.43 eV, or 46% of r²SCAN+rVV10's value.", "zero_point_term_to_add_eV": {"r²SCAN+rVV10": -0.12}}, {"quantity": "saddle's energy from the gas", "definition": "The energy of saddle 1 less that of the reactants apart. It's negative where the saddle lies below the gas's level.", "eV": {"r²SCAN+rVV10": -0.6, "HSE06-D3(BJ)": -0.51, "rev-vdW-DF2": -0.39, "RPBE": 0.69, "ωB97M-V": -0.35}, "agreement": "The slab's 4 methods with dispersion agree on the sign, and span 0.25 eV, or 42% of r²SCAN+rVV10's value. RPBE, without dispersion, has the opposite sign to r²SCAN+rVV10."}, {"quantity": "reverse barrier", "definition": "The energy of saddle 1 less that of intermediate 1. It's the largest such rise on the way back from the path's end.", "eV": {"r²SCAN+rVV10": 1.49, "HSE06-D3(BJ)": 1.63, "rev-vdW-DF2": 1.45, "RPBE": 1.64, "ωB97M-V": 1.64}, "agreement": "The slab's 4 methods with dispersion span 0.19 eV, or 13% of r²SCAN+rVV10's value.", "zero_point_term_to_add_eV": {"r²SCAN+rVV10": -0.12}}, {"quantity": "largest rise", "definition": "Each method's own largest rise from one state to a later one, between the reactants and the products, among the states that it calculated. In r²SCAN+rVV10 it's from the adsorbed complex to saddle 1.", "eV": {"r²SCAN+rVV10": 0.94, "HSE06-D3(BJ)": 1.05, "rev-vdW-DF2": 0.75, "RPBE": 0.69, "ωB97M-V": 1.18}, "agreement": "The slab's 4 methods with dispersion span 0.43 eV, or 46% of r²SCAN+rVV10's value.", "zero_point_term_to_add_eV": {"r²SCAN+rVV10": -0.12}}, {"quantity": "adsorption energy", "definition": "The energy of the adsorbed complex less that of the reactants apart. It's negative where the gas binds, before it reacts. Only places near the reacting sites were searched.", "eV": {"r²SCAN+rVV10": -1.54, "HSE06-D3(BJ)": -1.56, "rev-vdW-DF2": -1.14, "RPBE": 0.06, "ωB97M-V": -1.54}, "agreement": "The slab's 4 methods with dispersion agree on the sign, and span 0.42 eV, or 27% of r²SCAN+rVV10's value. RPBE, without dispersion, has the opposite sign to r²SCAN+rVV10."}, {"quantity": "reaction energy", "definition": "The energy of the products apart less that of the reactants apart. It's negative where the step releases energy. The surface after was relaxed from this path's end, and may not be in its lowest form.", "eV": {"r²SCAN+rVV10": -1.56, "HSE06-D3(BJ)": -1.46, "rev-vdW-DF2": -1.41, "RPBE": -0.77, "ωB97M-V": -1.43}, "agreement": "The slab's 4 methods with dispersion agree on the sign, and span 0.15 eV, or 10% of r²SCAN+rVV10's value. RPBE, without dispersion, has the same sign as r²SCAN+rVV10."}, {"quantity": "reaction energy to the lowest product found", "definition": "The same equation's energy, to the lowest product of a separate search over sites and conformers, which a learned potential proposed and DFT relaxed. No path to that product was calculated. This case's series take this value. Its route or site, before it relaxed: at an OH bonded to two In, with the proton of a neighbour, an OH bonded to three In. In it O128 is bonded to Ga139, In108, In105 and In115; O130 is bonded to H138, Ga139 and In115; Ga139 is bonded to O128, C148, C140 and O130.", "eV": {"r²SCAN+rVV10": -2.15, "HSE06-D3(BJ)": -2.19, "rev-vdW-DF2": -1.93, "RPBE": -1.34, "ωB97M-V": -2.05}, "agreement": "The slab's 4 methods with dispersion agree on the sign, and span 0.26 eV, or 12% of r²SCAN+rVV10's value. RPBE, without dispersion, has the same sign as r²SCAN+rVV10."}, {"quantity": "reaction energy before anything leaves", "definition": "The energy of the path's end less that of the reactants apart.", "eV": {"r²SCAN+rVV10": -1.78, "HSE06-D3(BJ)": -1.71, "rev-vdW-DF2": -1.59, "RPBE": -0.67, "ωB97M-V": -1.66}, "agreement": "The slab's 4 methods with dispersion agree on the sign, and span 0.19 eV, or 11% of r²SCAN+rVV10's value. RPBE, without dispersion, has the same sign as r²SCAN+rVV10."}, {"quantity": "desorption energy of what leaves", "definition": "The energy of the products apart less that of the path's end. It includes the surface's relaxation afterwards, and no barrier to it was searched for.", "eV": {"r²SCAN+rVV10": 0.22, "HSE06-D3(BJ)": 0.25, "rev-vdW-DF2": 0.18, "RPBE": -0.1, "ωB97M-V": 0.23}, "agreement": "The slab's 4 methods with dispersion agree on the sign, and span 0.07 eV, or 32% of r²SCAN+rVV10's value. RPBE, without dispersion, has the opposite sign to r²SCAN+rVV10.", "zero_point_term_to_add_eV": {"r²SCAN+rVV10": -0.04}}], "rate_constants": {"about": "log₁₀ of rates in s⁻¹ over one saddle at one site, by harmonic transition-state theory. Each takes its method's energies, and r²SCAN+rVV10's quantum vibrations of the atoms that the zero-point terms cover, with those under 50 cm⁻¹ raised to that. The spread is that of the methods with dispersion. It isn't the whole error, since tunnelling, other paths, anharmonic motion and the other atoms' entropy are left out. None is given where a barrier is too low for the theory, or from a molecule that the method binds by under 3kT. They haven't been checked against measurements, and aren't rates of growth or etching.", "tables": [{"of": "From the adsorbed complex over saddle 1. The molecule can desorb instead, so this doesn't rank gases by how readily they react.", "rates": [{"celsius": 100, "log10_per_second": {"r²SCAN+rVV10": 1.6, "HSE06-D3(BJ)": 0.2, "rev-vdW-DF2": 4.3, "RPBE": null, "ωB97M-V": -1.6}, "spread_in_decades": 5.9}, {"celsius": 200, "log10_per_second": {"r²SCAN+rVV10": 4.0, "HSE06-D3(BJ)": 2.9, "rev-vdW-DF2": 6.1, "RPBE": null, "ωB97M-V": 1.5}, "spread_in_decades": 4.6}, {"celsius": 300, "log10_per_second": {"r²SCAN+rVV10": 5.6, "HSE06-D3(BJ)": 4.6, "rev-vdW-DF2": 7.3, "RPBE": null, "ωB97M-V": 3.5}, "spread_in_decades": 3.8}, {"celsius": 400, "log10_per_second": {"r²SCAN+rVV10": 6.7, "HSE06-D3(BJ)": 5.9, "rev-vdW-DF2": 8.1, "RPBE": null, "ωB97M-V": 4.9}, "spread_in_decades": 3.2}]}, {"of": "Backwards from intermediate 1 over saddle 1. The molecule can desorb instead, so this doesn't rank gases by how readily they react.", "rates": [{"celsius": 100, "log10_per_second": {"r²SCAN+rVV10": -7.2, "HSE06-D3(BJ)": -9.0, "rev-vdW-DF2": -6.6, "RPBE": -9.2, "ωB97M-V": -9.2}, "spread_in_decades": 2.6}, {"celsius": 200, "log10_per_second": {"r²SCAN+rVV10": -3.3, "HSE06-D3(BJ)": -4.7, "rev-vdW-DF2": -2.8, "RPBE": -4.9, "ωB97M-V": -4.9}, "spread_in_decades": 2.1}, {"celsius": 300, "log10_per_second": {"r²SCAN+rVV10": -0.8, "HSE06-D3(BJ)": -2.0, "rev-vdW-DF2": -0.4, "RPBE": null, "ωB97M-V": -2.1}, "spread_in_decades": 1.7}, {"celsius": 400, "log10_per_second": {"r²SCAN+rVV10": 1.0, "HSE06-D3(BJ)": 0.0, "rev-vdW-DF2": 1.3, "RPBE": null, "ωB97M-V": -0.2}, "spread_in_decades": 1.5}]}]}, "notes": ["Where two minima follow each other on the path, the saddle between them wasn't located. They can differ in conformation or in bonding."], "states": {"about": "All of these are r²SCAN+rVV10's, unless a key names another method. An atom's number is its place in the cell, and a bonded neighbour is any atom within about 1.3 times the sum of the covalent radii, which at a saddle can be a mere contact. Energies count from the surface before the step, with any arriving gas far away. An imaginary wavenumber is from DFT's curvature along a direction that the optimiser's model gave, so its size is a lower limit. Stiff vibrations are the harmonic ones above 1300 cm⁻¹, of the atoms around the reacting bonds alone. A slab's gap and edges are those of the whole thin slab at its k-points, surface states and underside included, so they aren't the material's own. Where a molecule has no bound empty level, its LUMO is a state of its box. The dipole is the whole cell's, and is positive where its positive end is on top.", "in_order": [{"state": "the surface before the step", "is": "a minimum", "lengths_Å": {"O128–H134": 0.96}, "stiff_vibrations_per_cm": [3813], "bonded_neighbours_Å": {"O125": "In105 2.12, In112 2.13, In116 2.17", "O128": "H134 0.96, In108 2.28, In115 2.31, In105 2.43", "H134": "O128 0.96"}, "bader_charges_e": {"O125": -1.26, "O128": -1.26, "H134": 0.57}, "gap_eV": {"r²SCAN+rVV10": 1.77, "HSE06-D3(BJ)": 2.74}, "band_edges_from_the_vacuum_eV": {"r²SCAN+rVV10": {"highest_filled": -5.77, "lowest_empty": -4.0}, "HSE06-D3(BJ)": {"highest_filled": -6.43, "lowest_empty": -3.69}}, "dipole_e_Å": 0.02}, {"state": "the arriving gas", "is": "a molecule of GaC₃H₉", "lengths_Å": {"Ga139–C140": 1.96}, "stiff_vibrations_per_cm": [1450, 1453, 3023, 3089, 3117], "bonded_neighbours_Å": {"Ga139": "C140 1.96, C148 1.96, C144 1.96", "C140": "H143 1.09, H142 1.09, H141 1.09, Ga139 1.96"}, "bader_charges_e": {"Ga139": 1.31, "C140": -0.41}, "homo_lumo_gap_eV": {"r²SCAN+rVV10": 5.44, "HSE06-D3(BJ)": 6.18}}, {"state": "the adsorbed complex", "is": "a minimum off the path, the lowest that was found with the gas whole, which may lie at another site", "energy_eV": -1.54, "lengths_Å": {"Ga139–C140": 2.02, "Ga139–O119": 2.04, "Ga139–In104": 3.26}, "stiff_vibrations_per_cm": [1435, 1472, 2970, 3036, 3065, 3731], "bonded_neighbours_Å": {"In104": "O99 2.07, O119 2.17, O101 2.18, O80 2.21, O96 2.21", "O119": "Ga139 2.04, In104 2.17, In105 2.21, In110 2.23", "Ga139": "C144 1.99, C148 1.99, C140 2.02, O119 2.04", "C140": "H143 1.09, H142 1.10, H141 1.10, Ga139 2.02"}, "bader_charges_e": {"In104": 1.93, "O119": -1.28, "Ga139": 1.42, "C140": -0.45, "sum over the atoms from the gas": -0.07}, "gap_eV": {"r²SCAN+rVV10": 1.62, "HSE06-D3(BJ)": 2.44}, "dipole_e_Å": -0.3, "other_bonds_since_the_reactants": "O119–Ga139 formed"}, {"state": "the path's start", "is": "a minimum", "energy_eV": -1.49, "lengths_Å": {"H134–C140": 2.62, "Ga139–O128": 3.78, "O128–H134": 0.97, "Ga139–C140": 1.99, "Ga139–O125": 2.04}}, {"state": "saddle 1", "is": "a saddle", "energy_eV": -0.6, "lengths_Å": {"H134–C140": 1.38, "Ga139–O128": 3.38, "O128–H134": 1.28, "Ga139–C140": 2.27, "Ga139–O125": 1.94}, "angles_deg": {"O128–H134–C140": 159, "Ga139–C140–H134": 79, "H134–O128–Ga139": 33, "C140–Ga139–O128": 51}, "imaginary_wavenumber_per_cm": 1225, "stiff_vibrations_per_cm": [1302, 1417, 1457, 1555, 2995, 3045, 3117], "bonded_neighbours_Å": {"O125": "Ga139 1.94, In105 2.26, In116 2.27, In112 2.29", "O128": "In108 2.20, In105 2.24, In115 2.28", "H134": "C140 1.38", "Ga139": "O125 1.94, C144 1.96, C148 1.98, C140 2.27", "C140": "H143 1.09, H142 1.10, H141 1.10, H134 1.38, Ga139 2.27"}, "bader_charges_e": {"O125": -1.3, "O128": -1.26, "H134": 0.44, "Ga139": 1.47, "C140": -0.47}, "gap_eV": {"r²SCAN+rVV10": 1.75, "HSE06-D3(BJ)": 2.68}, "dipole_e_Å": -0.15}, {"state": "intermediate 1", "is": "a minimum", "energy_eV": -2.09, "lengths_Å": {"H134–C140": 1.09, "Ga139–O128": 4.09, "O128–H134": 3.2, "Ga139–C140": 4.51, "Ga139–O125": 1.95}, "bonded_neighbours_Å": {"O125": "Ga139 1.95, In112 2.19, In105 2.24, In116 2.31", "O128": "In108 2.14, In115 2.16, In105 2.17", "H134": "C140 1.09", "Ga139": "O125 1.95, O131 2.01, C148 1.96, C144 1.96", "C140": "H142 1.09, H134 1.09, H141 1.09, H143 1.09"}, "bader_charges_e": {"O125": -1.3, "O128": -1.25, "H134": 0.01, "Ga139": 1.52, "C140": -0.01}, "gap_eV": {"r²SCAN+rVV10": 1.67, "HSE06-D3(BJ)": 2.64}, "dipole_e_Å": -0.29, "other_bonds_since_the_reactants": "O131–Ga139 formed, and In111–O131 parted"}, {"state": "intermediate 2", "is": "a minimum", "energy_eV": -1.52, "lengths_Å": {"H134–C140": 1.09, "Ga139–O128": 3.66, "O128–H134": 2.51, "Ga139–C140": 5.52, "Ga139–O125": 1.85}}, {"state": "saddle 2", "is": "a saddle", "energy_eV": -1.45, "lengths_Å": {"H134–C140": 1.09, "Ga139–O128": 3.05, "O128–H134": 2.46, "Ga139–C140": 4.82, "Ga139–O125": 1.86}, "angles_deg": {"O128–H134–C140": 155, "Ga139–C140–H134": 22, "H134–O128–Ga139": 87, "C140–Ga139–O128": 46}, "imaginary_wavenumber_per_cm": 35, "bonded_neighbours_Å": {"O125": "Ga139 1.86, In116 2.29, In112 2.31, In105 2.34", "O128": "In108 2.17, In105 2.17, In115 2.24", "H134": "C140 1.09", "Ga139": "O125 1.86, C144 1.94, C148 1.96", "C140": "H143 1.09, H141 1.09, H134 1.09, H142 1.09"}, "bader_charges_e": {"O125": -1.3, "O128": -1.27, "H134": 0.03, "Ga139": 1.45, "C140": -0.04}, "gap_eV": {"r²SCAN+rVV10": 1.71, "HSE06-D3(BJ)": 2.69}, "dipole_e_Å": 0.0}, {"state": "the path's end", "is": "a minimum", "energy_eV": -1.78, "lengths_Å": {"H134–C140": 1.09, "Ga139–O128": 1.99, "O128–H134": 2.55, "Ga139–C140": 4.17, "Ga139–O125": 2.05}, "bonded_neighbours_Å": {"O125": "Ga139 2.05, In116 2.24, In105 2.25, In112 2.35", "O128": "Ga139 1.99, In108 2.20, In105 2.23", "H134": "C140 1.09", "Ga139": "C144 1.96, C148 1.98, O128 1.99, O125 2.05", "C140": "H143 1.09, H141 1.09, H134 1.09, H142 1.09"}, "bader_charges_e": {"O125": -1.29, "O128": -1.3, "H134": 0.01, "Ga139": 1.51, "C140": -0.03}, "gap_eV": {"r²SCAN+rVV10": 1.77, "HSE06-D3(BJ)": 2.66}, "dipole_e_Å": -0.26}, {"state": "the surface after the step", "is": "a minimum", "lengths_Å": {"Ga139–O128": 1.99, "Ga139–O125": 2.05}, "bonded_neighbours_Å": {"O125": "Ga139 2.05, In116 2.24, In105 2.24, In112 2.36", "O128": "Ga139 1.99, In108 2.20, In105 2.24, In115 2.58", "Ga139": "C144 1.96, C148 1.98, O128 1.99, O125 2.05"}, "bader_charges_e": {"O125": -1.29, "O128": -1.3, "Ga139": 1.51}, "gap_eV": {"r²SCAN+rVV10": 1.76, "HSE06-D3(BJ)": 2.66}, "band_edges_from_the_vacuum_eV": {"r²SCAN+rVV10": {"highest_filled": -6.04, "lowest_empty": -4.28}, "HSE06-D3(BJ)": {"highest_filled": -6.66, "lowest_empty": -4.0}}, "dipole_e_Å": -0.26}, {"state": "the leaving gas", "is": "a molecule of CH₄", "lengths_Å": {"H134–C140": 1.09}, "bonded_neighbours_Å": {"H134": "C140 1.09", "C140": "H141 1.09, H142 1.09, H134 1.09, H143 1.09"}, "bader_charges_e": {"H134": -0.01, "C140": 0.02}, "homo_lumo_gap_eV": {"r²SCAN+rVV10": 9.74, "HSE06-D3(BJ)": 10.18}}]}, "structures": {"about": "Positions in Å of the reacting groups and the atoms that hold them, with the vacuum along +z. The slab is periodic in its plane, so two bonded atoms may be printed a cell apart. The minima and saddles are r²SCAN+rVV10's.", "the path's start": "In105 5.35 9.45 14.10; In108 7.17 12.40 14.21; In112 7.30 6.26 14.47; In115 3.68 12.58 14.47; In116 8.80 9.32 14.48; O125 6.90 8.33 15.16; O128 5.48 11.43 15.39; H134 5.51 11.22 16.33; Ga139 6.76 8.37 17.19; C140 4.94 9.04 17.67; H141 4.95 10.08 18.01; H142 4.57 8.45 18.51; H143 4.21 8.93 16.86; C144 7.22 6.49 17.60; H145 7.31 6.37 18.69; H146 8.18 6.15 17.19; H147 6.45 5.79 17.27; C148 8.09 9.74 17.85; H149 8.15 9.58 18.93; H150 9.13 9.71 17.49; H151 7.70 10.76 17.72", "saddle 1": "In105 5.33 9.52 14.07; In108 7.13 12.36 14.26; In112 7.29 6.25 14.45; In115 3.73 12.54 14.50; In116 8.80 9.33 14.46; O125 6.89 8.37 15.22; O128 5.49 11.36 15.33; H134 5.35 10.65 16.40; Ga139 6.52 8.67 17.09; C140 4.72 10.00 17.43; H141 4.29 11.00 17.60; H142 5.00 9.69 18.44; H143 3.91 9.36 17.08; C144 5.79 6.99 17.80; H145 5.53 7.09 18.85; H146 6.50 6.17 17.70; H147 4.89 6.71 17.24; C148 7.96 9.72 17.95; H149 8.02 9.43 19.00; H150 8.95 9.59 17.52; H151 7.70 10.79 17.93", "saddle 2": "In105 5.31 9.57 14.05; In108 7.10 12.34 14.27; In112 7.31 6.22 14.45; In115 3.75 12.52 14.54; In116 8.81 9.33 14.45; O125 6.90 8.36 15.25; O128 5.49 11.33 15.31; H134 5.54 12.63 17.41; Ga139 6.39 8.93 16.95; C140 5.38 13.51 18.04; H141 4.89 14.28 17.45; H142 6.33 13.88 18.42; H143 4.75 13.24 18.88; C144 4.74 8.20 17.66; H145 4.73 8.25 18.75; H146 4.64 7.16 17.33; H147 3.89 8.75 17.26; C148 7.76 9.90 17.96; H149 7.72 9.59 19.00; H150 8.77 9.71 17.59; H151 7.54 10.97 17.92", "the path's end": "In105 5.35 9.49 13.99; In108 7.15 12.32 14.26; In112 7.28 6.30 14.49; In115 3.70 12.55 14.50; In116 8.80 9.34 14.46; O125 6.90 8.48 15.27; O128 5.70 11.16 15.43; H134 5.50 12.70 17.45; Ga139 6.23 9.75 16.73; C140 5.26 13.59 18.04; H141 4.74 14.31 17.41; H142 6.17 14.02 18.45; H143 4.62 13.30 18.87; C144 4.58 9.07 17.54; H145 4.58 9.31 18.61; H146 4.50 7.99 17.42; H147 3.70 9.53 17.08; C148 7.77 10.23 17.88; H149 7.58 9.81 18.87; H150 8.73 9.83 17.55; H151 7.86 11.31 18.01"}, "notes_on_the_results": {"doubts": ["Intermediate 2 lies 0.57 eV above intermediate 1. No path up to it was converged, so a higher saddle may lie there."]}, "run_times": ["search for the step's paths with the learned potential PET-MAD and D3(BJ) (151 atoms): 5,967 s on 16 vCPUs (AMD EPYC).", "first guesses at the step's saddles with the learned potential PET-MAD and D3(BJ) (151 atoms): 649 s on 16 vCPUs (AMD EPYC).", "searches for saddles and their ends with a learned potential, and not DFT, 3 runs (151 atoms): 16 to 330 s each on one shared H100.", "turning groups about their bonds, with no energies: 5 s on 4 vCPUs (AMD EPYC).", "relaxations with a learned potential, and not DFT, 2 runs (146 to 151 atoms): 30 to 54 s each on one shared H100.", "checks of the proposed structures with the learned potential PET-MAD and D3(BJ), 2 runs (151 atoms): 53 to 422 s each on 8 vCPUs (AMD EPYC).", "r²SCAN+rVV10 relaxation in our DFT code, with the learned potential PET-MAD choosing the steps, 10 runs (138 to 151 atoms): 53 to 224 s each on 16 vCPUs (AMD EPYC, Intel Xeon).", "r²SCAN+rVV10 single point in our DFT code, with a search for lower electronic states, 16 runs (138 to 151 atoms): 74 to 364 s each on 16 vCPUs (AMD EPYC, Intel Xeon, Intel Xeon 6975P-C).", "r²SCAN+rVV10 relaxation of a molecule in our DFT code, with the learned potential PET-MAD choosing the steps, 3 runs (5 to 13 atoms): 16 to 44 s each on 8 vCPUs (AMD EPYC).", "r²SCAN+rVV10 single point of a molecule in our DFT code, with a search for lower electronic states, 3 runs (5 to 13 atoms): 15 to 37 s each on 8 vCPUs (AMD EPYC).", "r²SCAN+rVV10 search for saddles and their ends in our DFT code, with the learned potential PET-MAD choosing the steps (151 atoms): 4,270 s on 16 vCPUs (Intel Xeon).", "search for the lowest product with the learned potential PET-MAD and D3(BJ) (151 atoms): 968 s on 16 vCPUs (AMD EPYC).", "rev-vdW-DF2 single point in our DFT code, with a search for lower electronic states, 2 runs (138 to 146 atoms): 68 to 151 s each on 16 vCPUs (AMD EPYC, Intel Xeon).", "RPBE single point in our DFT code, with a search for lower electronic states, 2 runs (138 to 146 atoms): 53 to 162 s each on 16 vCPUs (AMD EPYC, Intel Xeon).", "HSE06-D3(BJ) single point in our DFT code, with a search for lower electronic states (146 atoms): 647 s on 16 vCPUs (Intel Xeon).", "ωB97M-V single point in our DFT code, with a search for lower electronic states (146 atoms): 1,073 s on 16 vCPUs (AMD EPYC).", "rev-vdW-DF2 single point of a molecule in our DFT code, with a search for lower electronic states, 2 runs (5 to 13 atoms): 15 to 20 s each on 8 vCPUs (AMD EPYC, Intel Xeon).", "RPBE single point of a molecule in our DFT code, with a search for lower electronic states, 2 runs (5 to 13 atoms): 8 to 11 s each on 8 vCPUs (AMD EPYC, Intel Xeon).", "HSE06-D3(BJ) single point of a molecule in our DFT code, with a search for lower electronic states, 2 runs (5 to 13 atoms): 15 to 38 s each on 8 vCPUs (AMD EPYC, Intel Xeon).", "ωB97M-V single point of a molecule in our DFT code, with a search for lower electronic states, 2 runs (5 to 13 atoms): 47 to 98 s each on 8 vCPUs (AMD EPYC, Intel Xeon).", "HSE06-D3(BJ) single point in our DFT code, with a search for lower electronic states (138 atoms): 20 s on one H200.", "ωB97M-V single point in our DFT code, with a search for lower electronic states (138 atoms): 40 s on one H200.", "rev-vdW-DF2 single points on 6 structures in our DFT code, with a search for lower electronic states (151 atoms): 593 s on 16 vCPUs (AMD EPYC).", "RPBE single points on 6 structures in our DFT code, with a search for lower electronic states (151 atoms): 381 s on 16 vCPUs (AMD EPYC).", "HSE06-D3(BJ) single points on 6 structures in our DFT code, with a search for lower electronic states (151 atoms): 4,993 s on 16 vCPUs (AMD EPYC).", "ωB97M-V single points on 6 structures in our DFT code, with a search for lower electronic states (151 atoms): 11,759 s on 16 vCPUs (Intel Xeon).", "r²SCAN+rVV10 force constants by finite differences in our DFT code, 7 runs (138 to 151 atoms): 621 to 2,496 s each on 16 vCPUs (AMD EPYC, Intel Xeon).", "r²SCAN+rVV10 force constants by finite differences in our DFT code, 2 runs (5 to 13 atoms): 87 to 155 s each on 8 vCPUs (AMD EPYC, Intel Xeon)."]}